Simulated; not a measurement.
{"formula": "FeThCl6", "space_group": "C2/c", "property": "refractive index and optical absorption", "method": {"name": "r²SCAN+U+rVV10 by independent particles, moved to HSE06's gap, without excitons, local fields, phonons or spin–orbit coupling", "program": "dft", "known_error": "We have no test on magnets, and in our tests on 54 other crystals with direct gaps over 1.2 eV, it missed the refractive index measured below the gap by 3% on average."}, "notes": ["In a magnet one shift for all transitions is crude, and those within an ion's own shell, which colour many such crystals, are missing. Local fields would lower the index and the absorption most for light polarised perpendicular to its layers. In our tests on four layered semiconductors, that index less the one within the layers was 0.2 to 0.6 too high, so a large birefringence may be half the real one, and a small one many times too small or of the wrong sign.", "The onsets share the error of HSE06's gap. In our tests on 44 magnetic insulators of 3d metals, HSE06 missed the measured gap, mostly an edge of absorption, by 0.7 eV on average, and was usually too wide.", "Coordinates of k are in the reciprocal axes of the conventional cell.", "The remaining notes are on the crystal's structure and ground state.", "The crystal's structure is within 0.1 Å of space group P-31c.", "In our tests on five chlorides and bromides, the gap in r²SCAN with a U was up to 1.5 eV too narrow.", "r²SCAN+U+rVV10 can choose the wrong magnetic order, or give one to a crystal that really has none.", "With a U, an order of the d orbitals can distort a crystal far more than it really does."], "caution": "The crystal's structure or ground state is in some doubt; see the notes after the results.", "values": {"refractive_index_at_long_wavelengths": 1.82, "electronic_permittivity": 3.31, "refractive_index_at_589_nm": 1.86, "refractive_index_at_589_nm_by_polarisation": {"nearly perpendicular to the ab plane": 1.82, "along b": 1.87, "at 8° from a": 1.88}, "birefringence_at_long_wavelengths": 0.049, "birefringence_at_589_nm": 0.055, "abbe_number": 32, "onset_of_direct_absorption_at_1_per_μm_eV": 4.61, "onset_above_band_gap_eV": 0.84, "onset_of_direct_absorption_at_10_per_μm_eV": 5.35, "direct_absorption_at_589_nm_per_μm": 0, "efficiency_of_an_ideal_solar_cell_0.5_μm_thick_by_direct_absorption_percent": 0.0}, "structure": {"cell": {"a": 6.602, "b": 11.373, "c": 11.937, "beta": 90.33}, "sites": [["Fe", "4e", 0, 0.0009, 0.25], ["Th", "4e", 0, 0.663, 0.25], ["Cl", "8f", 0.1494, 0.1555, 0.6302], ["Cl", "8f", 0.1533, 0.1546, 0.1291], ["Cl", "8f", 0.1902, 0.4976, 0.6246]], "relaxed_in": "r²SCAN+U+rVV10 (U = 2.5 eV on Fe)", "starting_structure": "a calculated one, made by putting other elements into a structure from the Materials Project or the Crystallography Open Database and relaxing it with the learned potential PET-OMat"}, "ground_state": {"method": "r²SCAN+U+rVV10", "program": "dft", "energy_above_hull_meV_per_atom": 76, "magnetic_order": "antiferromagnetic", "kind_of_order_is_decided_in_this_method": false}, "notes_on_the_results": {"notes": ["Every transition is moved up by 0.66 eV, which makes the least direct gap 3.79 eV, as in HSE06. The band gap in HSE06 is 3.77 eV, and without phonons nothing is absorbed between the two.", "The transition across r²SCAN+U+rVV10's least direct gap, at the zone-boundary point k = (0.5, 0.5, 0), is forbidden or nearly so: its Kane energy 2|p|²/m is under 0.01 eV. The first transition at that point whose mean Kane energy is 1 eV or more lies 2.95 eV higher.", "Direct absorption that is under 1 per μm, but can still matter in a thick piece, begins at the least direct gap of 3.79 eV.", "Some polarisation reaches 1 per μm at 4.39 eV, and each has done so by 4.61 eV. But they don't all reach it at once until 4.81 eV.", "Up to 11 eV, the mean ε₂, smoothed by 0.1 eV, has peaks of 3.7 at 7.0 eV and 5.6 at 10.2 eV.", "The remaining notes are on the crystal's structure and ground state.", "The crystal's relaxation began in space group P-31c with 16 atoms in the primitive cell, and didn't keep that symmetry.", "The magnetic order is undecided, since the lowest states are too close to rank with confidence.", "The gap depends on the order: in r²SCAN+U+rVV10 and on the same k-points, another state, with a net moment of 4.0 μB per formula unit, has a gap that is 0.05 eV narrower."]}, "run_times": {"this_property": ["HSE06 single point with band energies (16 atoms, 18 k-points, bands at 6 k-points, spin-polarised): 2.1 min on 16 vCPUs (Intel Xeon).", "r²SCAN+U+rVV10 single point with independent-particle optics (16 atoms, 108 k-points, 184 bands, k·p interpolation between the k-points, spin-polarised): 3.1 min on 16 vCPUs (Intel Xeon).", "r²SCAN+U+rVV10 single point with independent-particle optics (16 atoms, 108 k-points, 1 k-point for the optics, 69 empty bands, spin-polarised): 2.9 min on 16 vCPUs (Intel Xeon).", "Together these used 2.2 vCPU-hours."]}}